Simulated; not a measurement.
{"formula": "Ba4AuAsO", "space_group": "Cmcm", "property": "band gap", "method": {"name": "HSE06, without phonons or spin–orbit coupling", "program": "dft", "known_error": "In our tests HSE06 left no gap in two magnets that are measured to have one of about 1 eV or more."}, "notes": ["The calculation keeps the crystal's symmetry, so it could miss a gap that needs orbitals or charges to order, or atoms to pair.", "The remaining notes are on the crystal's structure and ground state.", "r²SCAN+rVV10 can give a metal moments that are too large, or that the real one lacks, and can choose the wrong order."], "structure": {"cell": {"a": 7.421, "b": 16.545, "c": 7.414}, "sites": [["Ba", "4c", 0, 0.0734, 0.25], ["Ba", "4c", 0, 0.4246, 0.25], ["Ba", "8d", 0.25, 0.25, 0], ["Au", "4c", 0, 0.6159, 0.25], ["As", "4c", 0, 0.8794, 0.25], ["O", "4c", 0, 0.2535, 0.25]], "relaxed_in": "r²SCAN+rVV10", "starting_structure": "a calculated one from the Alexandria database"}, "values": {"band_gap_eV": 0.0}, "ground_state": {"method": "r²SCAN+rVV10", "program": "dft", "energy_above_hull_meV_per_atom": 54, "band_gap_eV": 0.0, "band_gap_with_spin_orbit_eV": 0.0, "magnetic_order": "antiferromagnetic"}, "run_times": {"this_property": ["HSE06 single point with band energies (28 atoms, 12 k-points, bands at 12 k-points, spin-polarised): 1.9 min on 32 vCPUs (Intel Xeon)."]}}